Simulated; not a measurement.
{"formula": "YFeC2", "space_group": "Cc", "property": "plasma frequency and Fermi velocity", "method": {"name": "r²SCAN", "program": "The DFT code and BoltzTraP2 26.3.1", "known_error": "In our tests on 28 metals, its plasma frequencies missed the measured ones by 13% in the median and were mostly too high, most of all in the magnets Fe and FeSn, at 1.7 and 2.6 times the measured."}, "notes": ["BoltzTraP2 interpolated the bands from 9584 irreducible k-points. The sums over the Fermi surface are at 300 K, without spin–orbit coupling. The plasma frequency is Drude's, unscreened. All electrons are taken to have one mean free path λ, which isn't calculated. Correlations that make electrons heavier are left out.", "These are the figures of the magnetic order that is given, and can change much with that order.", "The remaining notes are on the crystal's structure and ground state.", "r²SCAN puts the magnetic metals Cr, Fe and Co too low in energy beside many of their compounds, so one that has been made can seem unstable, most of all where that element is among its competing phases.", "r²SCAN can give a metal moments that are too large, or that the real one lacks, and can choose the wrong order."], "caution": "Some of these results are doubtful; see the notes after them.", "structure": {"cell": {"a": 5.218, "b": 5.221, "c": 7.378, "beta": 101.25}, "sites": [["Y", "4a", 0, 0.0734, 0], ["Fe", "4a", 0.0432, 0.4407, 0.7063], ["C", "4a", 0.3185, 0.1917, 0.7846], ["C", "4a", 0.4727, 0.073, 0.9406]], "relaxed_in": "r²SCAN", "starting_structure": "a calculated one from the Alexandria database"}, "values": {"plasma_frequency_eV": 0.97, "rms_fermi_velocity_1e5_m_per_s": 1.94, "resistivity_times_mean_free_path_1e-16_ohm_m2": 113, "lowest_plasma_frequency_eV": 0.58, "highest_plasma_frequency_eV": 1.15, "resistivity_times_mean_free_path_along_best_axis_1e-16_ohm_m2": 79.9, "resistivity_times_mean_free_path_along_worst_axis_1e-16_ohm_m2": 317}, "ground_state": {"method": "r²SCAN", "program": "dft", "energy_above_hull_meV_per_atom": 23, "magnetic_order": "antiferromagnetic"}, "notes_on_the_results": {"notes": ["The plasma frequency is 1.15 eV at 2° from the normal to the bc plane, 1.06 along b and 0.58 at 2° from c, with a root mean square of 0.97. On their own k-mesh, these sums have 0.12 states per eV and atom at the Fermi level.", "The resistivity times λ is 79.9 × 10⁻¹⁶ Ω m² at 5° from the normal to the bc plane, 92.2 along b and 317 at 5° from c, with a harmonic mean of 113.", "In this method it has few carriers, whose number rests on a slight overlap of the bands, so these figures are only rough."]}, "run_times": {"this_property": ["r²SCAN single point with band energies, 15 runs (8 atoms, 960 k-points, spin-polarised): from 36 s (bands at 320 k-points) to 1.9 min (bands at 1,128 k-points) on 16 vCPUs, summing to 16 min.", "BoltzTraP2, band interpolation and Boltzmann transport, 2 runs (8 atoms, 4 bands): 3 s (406 irreducible k-points) and 6 s (1,136 irreducible k-points) on 4 vCPUs (AMD EPYC).", "BoltzTraP2, band interpolation and Boltzmann transport, 2 runs (8 atoms, 4 bands): 22 s (3,384 irreducible k-points) and 3.6 min (9,584 irreducible k-points) on 32 vCPUs (Intel Xeon).", "Together these used 6.3 vCPU-hours."]}}